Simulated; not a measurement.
{"formula": "Ba6ZrS8", "space_group": "Fm-3m", "property": "orbital make-up of the electronic states", "method": {"name": "r²SCAN+rVV10, with Löwdin's projections of the states", "program": "our DFT code", "known_error": "In our tests on 61 crystals, our DFT code and VASP agreed within 0.05 eV on a centre and 1 point on a share nine times in ten, but another choice of orbitals often changes a share by 10 to 60% of itself, and typically moves a centre by 0.1 eV, or by 0.3 for an early metal's d and 0.7 for a metal's p."}, "notes": ["Our DFT code projects the states on free atoms' orbitals, made orthogonal by Löwdin's method, and our own script averages over energy, so counts and shares are approximate.", "A shell's centre is the mean energy of the middle 80% of its filled states, over all its element's atoms, and its marks are the means around their 10% and 90% points. Its count includes its share of the bonds, so a formally empty shell has one too.", "Energies are from the valence-band top, and states are counted down to −17 eV. A shell may have gaps between its marks, so its centre is a mean and needn't be a level. Weight in a distant band can pull a mark far out, and the centre too.", "The shares of the highest filled and the lowest empty state are means over any states that are degenerate with them. Those within 0.3 eV can differ, since a flatter band nearby can outweigh that state.", "The rest of the states lies in shells that aren't named, such as most elements' outer s, or in no orbital, as between the atoms. Most metals' empty p shells aren't projected on, so their neighbours' counts and shares take in part of that weight.", "The empty d shell of Ba is projected on for the shares, and not for the counts.", "The d shell of Ba is wide enough to take in part of the neighbours' states, so its weight in the filled states can be too high.", "These states are calculated without spin–orbit coupling, which would split Ba 5p.", "The remaining notes are on the crystal's structure and ground state.", "The gap in r²SCAN+rVV10 is typically 20 to 30% too narrow, by our tests."], "values": {"filled_shells": {"Ba 5p": {"electrons_per_atom": 6.0, "centre_eV": -11.68, "lower_mark_eV": -12.4, "upper_mark_eV": -10.4}, "Zr 4d": {"electrons_per_atom": 2.5, "centre_eV": null, "lower_mark_eV": null, "upper_mark_eV": -1.4}, "S 3p": {"electrons_per_atom": 5.3, "centre_eV": -1.1, "lower_mark_eV": -2.1, "upper_mark_eV": -0.2}}, "shares_within_0.3_eV_of_the_valence_band_top_percent": {"S 3p": 90, "Ba 5d": 5, "the rest": 4}, "shares_within_0.3_eV_of_the_conduction_band_bottom_percent": {"Ba 5d": 55, "Zr 4d": 31, "S 3p": 7, "the rest": 6}, "shares_of_the_highest_filled_state_percent": {"S 3p": 97, "the rest": 3}, "shares_of_the_lowest_empty_state_percent": {"Ba 5d": 66, "Zr 4d": 25, "S 3p": 5, "the rest": 5}}, "structure": {"cell": {"a": 12.519}, "sites": [["Ba", "24d", 0, 0.25, 0.25], ["Zr", "4a", 0, 0, 0], ["S", "8c", 0.25, 0.25, 0.25], ["S", "24e", 0.2103, 0, 0]], "relaxed_in": "r²SCAN+rVV10", "starting_structure": "a calculated one, made by putting other elements into a structure from the Materials Project or the Crystallography Open Database and relaxing it with the learned potential PET-OMat"}, "ground_state": {"method": "r²SCAN+rVV10", "program": "our DFT code", "energy_above_hull_meV_per_atom": 46, "magnetic_order": "none"}, "notes_on_the_results": {"notes": ["Part of Zr 4d lies far down, among the s bands, which pull its lower mark down to −8.6 eV, and can pull its centre too, which comes out at −2.22 eV, so neither is given as a value.", "The highest energy at which Ba 5p holds most of the states is −11.45 eV, and the next band begins 0.15 eV above that."]}, "run_times": {"this_property": ["Our DFT code, r²SCAN+rVV10 single point with density of states, 2 runs (15 atoms, 4×4×4 k-mesh, 8×8×8 k-mesh for the density of states): 20 s each on 16 vCPUs (AMD EPYC).", "Of these, the runs added for the analysis of the shells (methods run: r²SCAN+rVV10) used 5.3 vCPU-minutes.", "Of these, the runs added for the analysis of the band edges (methods run: r²SCAN+rVV10) used 5.3 vCPU-minutes.", "A calculation may also rest on runs that weren't added for it."]}}